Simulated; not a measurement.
{"series": "Lone atoms going under Ir(100)", "what_changes": "the guest", "about": "These values are gathered from the members' own records, and the series may have further members that aren't given here. A pair of members is compared in the methods that have both. The methods disagree on it if two put it in opposite orders, each by more than any stated margin, and it's otherwise too close to tell if one is within that margin. Signs are counted likewise. A percentage is null where the mean size is within the margin. Agreement between methods doesn't show that they're right.", "quantities": [{"quantity": "the shallow state's energy over that on the face, in eV", "methods_and_checks": ["Plane-wave PAW DFT in VASP 6.6.1, with its usual datasets at 450 eV. rev-vdW-DF2 made the structures, from the proposals of the learned potential PET-MAD. RPBE, BEEF-vdW and r²SCAN+rVV10 are single points on those, with all lengths scaled to each one's own lattice. The face is an ideal one, in a small cell with no other defect, and energies are electronic unless they say otherwise. The shallow zone is the first 2 to 3 Å under the face, and the deep one the next as many. The values are for one atom going under, while any others stay on the face. Our check against measurements, mostly quoted ones, had only lone atoms in pure metals, with no halogen and only two on a lattice site. It added the interstitials' zero-point energies. For the deepest H's energy against the enthalpy of solution in the bulk, in 14 cases (H), rev-vdW-DF2 was off by a mean 0.11 eV (24% of their mean size), and by 21% in the changes between them, which met our mark. The first figure is 42% in RPBE, 52% in BEEF-vdW and 23% in r²SCAN+rVV10. For the face's state against the deepest, beside the enthalpy of segregation, in 15 cases (C, S, Si and H), rev-vdW-DF2 was off by a mean 0.29 eV (23% of their mean size), and by 56% in the changes between them, which missed our mark. The first figure is 25% in RPBE, 25% in BEEF-vdW and 30% in r²SCAN+rVV10. Those on a lattice site were off by 0.70 eV (50%) and 0.75 eV (79%), against measurements that we had marked beforehand as weak. For the barriers against measured ones, most of which are of diffusion in the bulk and were set beside the inner hop's, in 15 cases (C, H, N and O), rev-vdW-DF2 was off by a mean 0.24 eV (18% of their mean size), and by 34% in the changes between them, which missed our mark. The first figure is 17% in RPBE, 19% in BEEF-vdW and 19% in r²SCAN+rVV10."], "members": [{"member": "H", "note": "The state on the face wasn't fully relaxed, and has a force of 0.03 eV/Å.", "rev-vdW-DF2": 1.75, "RPBE": 1.68, "BEEF-vdW": 1.67, "r²SCAN+rVV10": 1.86}, {"member": "B", "note": "The shallow state has one of the film's atoms 1.3 Å off its site, so its energy includes that rearrangement.", "rev-vdW-DF2": 2.0, "RPBE": 1.86, "BEEF-vdW": 1.78, "r²SCAN+rVV10": 2.17}, {"member": "C", "rev-vdW-DF2": 2.53, "RPBE": 2.47, "BEEF-vdW": 2.35, "r²SCAN+rVV10": 2.72}, {"member": "N", "note": "The top before the shallow state is mainly a motion of other atoms than the one that goes in, so its prefactors are rough.", "rev-vdW-DF2": 2.23, "RPBE": 2.21, "BEEF-vdW": 2.11, "r²SCAN+rVV10": 2.32}, {"member": "O", "rev-vdW-DF2": 3.25, "RPBE": 3.36, "BEEF-vdW": 3.2, "r²SCAN+rVV10": 3.27}], "agreement": {"margin": 0.05, "all methods": {"on_each_member's_sign": {"agree": 5, "disagree": 0}, "on_each_pair's_order": {"agree": 10, "disagree": 0}}, "RPBE against rev-vdW-DF2": {"on_each_member's_sign": {"agree": 5, "disagree": 0}, "on_each_pair's_order": {"agree": 10, "disagree": 0}, "mean_difference": -0.036, "mean_absolute_difference_as_percent_of_the_mean_size": 3.4, "mean_absolute_difference_in_changes_between_members_as_percent_of_their_mean_size": 15.6}, "BEEF-vdW against rev-vdW-DF2": {"on_each_member's_sign": {"agree": 5, "disagree": 0}, "on_each_pair's_order": {"agree": 10, "disagree": 0}, "mean_difference": -0.13, "mean_absolute_difference_as_percent_of_the_mean_size": 5.5, "mean_absolute_difference_in_changes_between_members_as_percent_of_their_mean_size": 12.5}, "r²SCAN+rVV10 against rev-vdW-DF2": {"on_each_member's_sign": {"agree": 5, "disagree": 0}, "on_each_pair's_order": {"agree": 10, "disagree": 0}, "mean_difference": 0.116, "mean_absolute_difference_as_percent_of_the_mean_size": 4.9, "mean_absolute_difference_in_changes_between_members_as_percent_of_their_mean_size": 11.9}}}, {"quantity": "the deep state's energy over that on the face, in eV", "methods_and_checks": ["Plane-wave PAW DFT in VASP 6.6.1, with its usual datasets at 450 eV. rev-vdW-DF2 made the structures, from the proposals of the learned potential PET-MAD. RPBE, BEEF-vdW and r²SCAN+rVV10 are single points on those, with all lengths scaled to each one's own lattice. The face is an ideal one, in a small cell with no other defect, and energies are electronic unless they say otherwise. The shallow zone is the first 2 to 3 Å under the face, and the deep one the next as many. The values are for one atom going under, while any others stay on the face. Our check against measurements, mostly quoted ones, had only lone atoms in pure metals, with no halogen and only two on a lattice site. It added the interstitials' zero-point energies. For the deepest H's energy against the enthalpy of solution in the bulk, in 14 cases (H), rev-vdW-DF2 was off by a mean 0.11 eV (24% of their mean size), and by 21% in the changes between them, which met our mark. The first figure is 42% in RPBE, 52% in BEEF-vdW and 23% in r²SCAN+rVV10. For the face's state against the deepest, beside the enthalpy of segregation, in 15 cases (C, S, Si and H), rev-vdW-DF2 was off by a mean 0.29 eV (23% of their mean size), and by 56% in the changes between them, which missed our mark. The first figure is 25% in RPBE, 25% in BEEF-vdW and 30% in r²SCAN+rVV10. Those on a lattice site were off by 0.70 eV (50%) and 0.75 eV (79%), against measurements that we had marked beforehand as weak. For the barriers against measured ones, most of which are of diffusion in the bulk and were set beside the inner hop's, in 15 cases (C, H, N and O), rev-vdW-DF2 was off by a mean 0.24 eV (18% of their mean size), and by 34% in the changes between them, which missed our mark. The first figure is 17% in RPBE, 19% in BEEF-vdW and 19% in r²SCAN+rVV10."], "members": [{"member": "H", "note": "The state on the face wasn't fully relaxed, and has a force of 0.03 eV/Å.", "rev-vdW-DF2": 1.6, "RPBE": 1.54, "BEEF-vdW": 1.54, "r²SCAN+rVV10": 1.71}, {"member": "B", "note": "The shallow state has one of the film's atoms 1.3 Å off its site, so its energy includes that rearrangement.", "rev-vdW-DF2": 2.05, "RPBE": 1.94, "BEEF-vdW": 1.83, "r²SCAN+rVV10": 2.29}, {"member": "C", "rev-vdW-DF2": 2.47, "RPBE": 2.43, "BEEF-vdW": 2.33, "r²SCAN+rVV10": 2.75}, {"member": "N", "note": "The top before the shallow state is mainly a motion of other atoms than the one that goes in, so its prefactors are rough.", "rev-vdW-DF2": 2.95, "RPBE": 2.91, "BEEF-vdW": 2.85, "r²SCAN+rVV10": 3.07}, {"member": "O", "rev-vdW-DF2": 4.11, "RPBE": 4.21, "BEEF-vdW": 4.08, "r²SCAN+rVV10": 4.1}], "agreement": {"margin": 0.05, "all methods": {"on_each_member's_sign": {"agree": 5, "disagree": 0}, "on_each_pair's_order": {"agree": 10, "disagree": 0}}, "RPBE against rev-vdW-DF2": {"on_each_member's_sign": {"agree": 5, "disagree": 0}, "on_each_pair's_order": {"agree": 10, "disagree": 0}, "mean_difference": -0.03, "mean_absolute_difference_as_percent_of_the_mean_size": 2.7, "mean_absolute_difference_in_changes_between_members_as_percent_of_their_mean_size": 7.4}, "BEEF-vdW against rev-vdW-DF2": {"on_each_member's_sign": {"agree": 5, "disagree": 0}, "on_each_pair's_order": {"agree": 10, "disagree": 0}, "mean_difference": -0.11, "mean_absolute_difference_as_percent_of_the_mean_size": 4.2, "mean_absolute_difference_in_changes_between_members_as_percent_of_their_mean_size": 7.8}, "r²SCAN+rVV10 against rev-vdW-DF2": {"on_each_member's_sign": {"agree": 5, "disagree": 0}, "on_each_pair's_order": {"agree": 10, "disagree": 0}, "mean_difference": 0.148, "mean_absolute_difference_as_percent_of_the_mean_size": 5.8, "mean_absolute_difference_in_changes_between_members_as_percent_of_their_mean_size": 12.0}}}, {"quantity": "the barrier from the face to the shallow state, in eV", "methods_and_checks": ["Plane-wave PAW DFT in VASP 6.6.1, with its usual datasets at 450 eV. rev-vdW-DF2 made the structures, from the proposals of the learned potential PET-MAD. RPBE, BEEF-vdW and r²SCAN+rVV10 are single points on those, with all lengths scaled to each one's own lattice. The face is an ideal one, in a small cell with no other defect, and energies are electronic unless they say otherwise. The shallow zone is the first 2 to 3 Å under the face, and the deep one the next as many. The values are for one atom going under, while any others stay on the face. Our check against measurements, mostly quoted ones, had only lone atoms in pure metals, with no halogen and only two on a lattice site. It added the interstitials' zero-point energies. For the deepest H's energy against the enthalpy of solution in the bulk, in 14 cases (H), rev-vdW-DF2 was off by a mean 0.11 eV (24% of their mean size), and by 21% in the changes between them, which met our mark. The first figure is 42% in RPBE, 52% in BEEF-vdW and 23% in r²SCAN+rVV10. For the face's state against the deepest, beside the enthalpy of segregation, in 15 cases (C, S, Si and H), rev-vdW-DF2 was off by a mean 0.29 eV (23% of their mean size), and by 56% in the changes between them, which missed our mark. The first figure is 25% in RPBE, 25% in BEEF-vdW and 30% in r²SCAN+rVV10. Those on a lattice site were off by 0.70 eV (50%) and 0.75 eV (79%), against measurements that we had marked beforehand as weak. For the barriers against measured ones, most of which are of diffusion in the bulk and were set beside the inner hop's, in 15 cases (C, H, N and O), rev-vdW-DF2 was off by a mean 0.24 eV (18% of their mean size), and by 34% in the changes between them, which missed our mark. The first figure is 17% in RPBE, 19% in BEEF-vdW and 19% in r²SCAN+rVV10."], "members": [{"member": "H", "note": "The state on the face wasn't fully relaxed, and has a force of 0.03 eV/Å.", "rev-vdW-DF2": 2.0, "RPBE": 1.92, "BEEF-vdW": 1.9, "r²SCAN+rVV10": 2.11}, {"member": "C", "rev-vdW-DF2": 2.63, "RPBE": 2.56, "BEEF-vdW": 2.46, "r²SCAN+rVV10": 2.79}, {"member": "N", "note": "The top before the shallow state is mainly a motion of other atoms than the one that goes in, so its prefactors are rough.", "rev-vdW-DF2": 2.54, "RPBE": 2.41, "BEEF-vdW": 2.37, "r²SCAN+rVV10": 2.56}, {"member": "O", "rev-vdW-DF2": 3.41, "RPBE": 3.42, "BEEF-vdW": 3.27, "r²SCAN+rVV10": 3.41}], "agreement": {"margin": 0.05, "all methods": {"on_each_member's_sign": {"agree": 4, "disagree": 0}, "on_each_pair's_order": {"agree": 6, "disagree": 0}}, "RPBE against rev-vdW-DF2": {"on_each_member's_sign": {"agree": 4, "disagree": 0}, "on_each_pair's_order": {"agree": 6, "disagree": 0}, "mean_difference": -0.0675, "mean_absolute_difference_as_percent_of_the_mean_size": 2.7, "mean_absolute_difference_in_changes_between_members_as_percent_of_their_mean_size": 10.0}, "BEEF-vdW against rev-vdW-DF2": {"on_each_member's_sign": {"agree": 4, "disagree": 0}, "on_each_pair's_order": {"agree": 6, "disagree": 0}, "mean_difference": -0.145, "mean_absolute_difference_as_percent_of_the_mean_size": 5.5, "mean_absolute_difference_in_changes_between_members_as_percent_of_their_mean_size": 5.6}, "r²SCAN+rVV10 against rev-vdW-DF2": {"on_each_member's_sign": {"agree": 4, "disagree": 0}, "on_each_pair's_order": {"agree": 6, "disagree": 0}, "mean_difference": 0.0725, "mean_absolute_difference_as_percent_of_the_mean_size": 2.7, "mean_absolute_difference_in_changes_between_members_as_percent_of_their_mean_size": 13.2}}}, {"quantity": "the barrier from the shallow state to the deep state, in eV", "methods_and_checks": ["Plane-wave PAW DFT in VASP 6.6.1, with its usual datasets at 450 eV. rev-vdW-DF2 made the structures, from the proposals of the learned potential PET-MAD. RPBE, BEEF-vdW and r²SCAN+rVV10 are single points on those, with all lengths scaled to each one's own lattice. The face is an ideal one, in a small cell with no other defect, and energies are electronic unless they say otherwise. The shallow zone is the first 2 to 3 Å under the face, and the deep one the next as many. The values are for one atom going under, while any others stay on the face. Our check against measurements, mostly quoted ones, had only lone atoms in pure metals, with no halogen and only two on a lattice site. It added the interstitials' zero-point energies. For the deepest H's energy against the enthalpy of solution in the bulk, in 14 cases (H), rev-vdW-DF2 was off by a mean 0.11 eV (24% of their mean size), and by 21% in the changes between them, which met our mark. The first figure is 42% in RPBE, 52% in BEEF-vdW and 23% in r²SCAN+rVV10. For the face's state against the deepest, beside the enthalpy of segregation, in 15 cases (C, S, Si and H), rev-vdW-DF2 was off by a mean 0.29 eV (23% of their mean size), and by 56% in the changes between them, which missed our mark. The first figure is 25% in RPBE, 25% in BEEF-vdW and 30% in r²SCAN+rVV10. Those on a lattice site were off by 0.70 eV (50%) and 0.75 eV (79%), against measurements that we had marked beforehand as weak. For the barriers against measured ones, most of which are of diffusion in the bulk and were set beside the inner hop's, in 15 cases (C, H, N and O), rev-vdW-DF2 was off by a mean 0.24 eV (18% of their mean size), and by 34% in the changes between them, which missed our mark. The first figure is 17% in RPBE, 19% in BEEF-vdW and 19% in r²SCAN+rVV10."], "members": [{"member": "H", "note": "The state on the face wasn't fully relaxed, and has a force of 0.03 eV/Å.", "rev-vdW-DF2": 0.28, "RPBE": 0.26, "BEEF-vdW": 0.26, "r²SCAN+rVV10": 0.27}, {"member": "C", "rev-vdW-DF2": 1.78, "RPBE": 1.73, "BEEF-vdW": 1.74, "r²SCAN+rVV10": 1.9}], "agreement": {"margin": 0.05, "all methods": {"on_each_member's_sign": {"agree": 2, "disagree": 0}, "on_each_pair's_order": {"agree": 1, "disagree": 0}}, "RPBE against rev-vdW-DF2": {"on_each_member's_sign": {"agree": 2, "disagree": 0}, "on_each_pair's_order": {"agree": 1, "disagree": 0}, "mean_difference": -0.035, "mean_absolute_difference_as_percent_of_the_mean_size": 3.4, "mean_absolute_difference_in_changes_between_members_as_percent_of_their_mean_size": 2.0}, "BEEF-vdW against rev-vdW-DF2": {"on_each_member's_sign": {"agree": 2, "disagree": 0}, "on_each_pair's_order": {"agree": 1, "disagree": 0}, "mean_difference": -0.03, "mean_absolute_difference_as_percent_of_the_mean_size": 2.9, "mean_absolute_difference_in_changes_between_members_as_percent_of_their_mean_size": 1.3}, "r²SCAN+rVV10 against rev-vdW-DF2": {"on_each_member's_sign": {"agree": 2, "disagree": 0}, "on_each_pair's_order": {"agree": 1, "disagree": 0}, "mean_difference": 0.055, "mean_absolute_difference_as_percent_of_the_mean_size": 6.3, "mean_absolute_difference_in_changes_between_members_as_percent_of_their_mean_size": 8.7}}}]}